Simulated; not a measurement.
{"step": "Al(C2H5)2I* → Al(C2H5)2* + I*", "face": "θ-CuAl₂(001)", "about": "Part of a network of reactions for the thermal atomic layer deposition of CuAl2 on itself. The slab was cut from the crystal at rev-vdW-DF2's lattice (a = 6.044, c = 4.870 Å), and is 7.1 Å thick, with its lowest 55% of atoms held and Al outermost. In rev-vdW-DF2 it had the lowest surface energy of 29 endings of 9 low-index faces that aren't polar, each in its smallest cell, at chemical potentials midway between those of the film's equilibria with its two neighbouring solids. In rev-vdW-DF2's tests of this slab with Cl, CO and an adatom, a finer k-mesh than the energies' moved an energy of adsorption by up to 0.07 eV (5.8%), a wider cell (where the site was the same) by 0.02 eV (1.8%), and more held layers by 0.10 eV (8.0%), where the percentages are of those energies' mean size. The film is taken to be this form of the crystal, though it may grow in another, or be amorphous.", "method": "Plane-wave PAW DFT in our DFT code. rev-vdW-DF2 made the structures and vibrations, from starts that learned potentials proposed, and r²SCAN+rVV10, optB88-vdW and RPBE are single points on those structures. optB88-vdW is close kin to rev-vdW-DF2, so their agreement shows little, and RPBE has no dispersion, so it binds large fragments too weakly. A star marks what is adsorbed. Each fragment is alone in its cell on a clean face, where a film that grows is crowded and rough. Energies are electronic, with no zero-point energy unless they say so. The slab is Al64Cu24, with its lowest 48 atoms held, in a cell of 1.46 nm² by 27.5 Å, with a dipole correction. Its k-mesh is 3×3 for structures and 3×3 for energies, which are extrapolated from a Gaussian smearing of 0.2 eV. Each energy had a search for lower electronic states. rev-vdW-DF2's also tested for a magnet, and the other methods have spin only where it found one. Wavenumbers are with the slab held still, so by the reduced mass the stretch of a bond to one of its atoms is too low, by up to about half where that atom is much the lighter. Reactants and products are each at their lowest found, and apart, from runs that aren't among those timed here. Free molecules and solids were relaxed in rev-vdW-DF2 too, in cells and meshes of their own, and each method has one cutoff for them and the slab. Atoms count as bonded within 1.22 times the sum of their covalent radii plus 0.1 Å, and hollows of different stacking aren't told apart.", "search": "The learned potential PET-MAD began 18 scans and 40 guesses with the bonds half made, and refined the lowest, which it also tried at 24 other places. Another learned potential climbed from 32 copies of the lowest tops. DFT tried 4 of the lowest paths, and a lower one may exist. Moves between sites and conformers are taken to be faster than the step. One calculator jumped between all these structures, which is the likely cause of any warning on its trajectory's energy.", "known_errors": ["Against 15 barriers of small molecules on Ru, Rh, Ir and NiAl, derived from measurements (three are those of functionals that match molecular beams, one of them RPBE), the mean absolute error was 0.41 eV (46% of the mean size) in rev-vdW-DF2, 0.50 (55%) in r²SCAN+rVV10, 0.35 (39%) in optB88-vdW and 0.16 (18%) in RPBE. On average rev-vdW-DF2 put the 7 from the gas 0.56 eV (77%) too low, the 5 splittings on the surface 0.29 eV (31%) too low and the 3 recombinations 0.28 eV (22%) too high. In rev-vdW-DF2, 29 differences between them of over 0.2 eV (0.87 on average) were 58% off, and 86% had the right sign. So rev-vdW-DF2 missed our pass mark (0.2 eV and 25%, with differences under 50% off and 85% right in sign). RPBE met it. Trends between faces are barely tested. No measured case had a halogen, a precursor or a large ligand, or was on Mo or a silicide.", "In all 26 whole reactions that were checked against tabulated enthalpies (of metal halides, carbonyls and RuO₄), all four methods put the way from the gaseous precursor to the film too far uphill, by a mean 1.6 to 1.9 eV a molecule (47% to 57% of the mean size). Their spread doesn't show this error, and how it's shared among the steps is unknown.", "A random 162 steps were searched again on PET-MAD alone, about three times as hard and from another seed. In rev-vdW-DF2 its top was over 0.1 eV lower (about 14% of a typical barrier) in 24, and that much higher in 11. Only 10 of the lower ones were converged saddles that lead to the products, and those were at most 0.5 eV lower.", "As a test of the program alone, VASP made r²SCAN+rVV10 single points on the same structures for 1099 steps of smaller fragments without spin. Its barriers differed from our DFT code's by a mean 0.004 eV (0.6% of their mean size), and by at most 0.03."], "outcome": "The top is a saddle that was converged on DFT's forces, with a negative curvature along its mode. DFT relaxations from its two sides gave the structures before and after it. Those could stop at 0.05 eV/Å, so either may be a shelf and no true minimum.", "top_above_the_reactants_eV": {"rev-vdW-DF2": 0.16, "r²SCAN+rVV10": 0.23, "optB88-vdW": 0.17, "RPBE": 0.2, "range": "0.07 eV, 37% of their mean size (0.07 eV without RPBE)"}, "top_above_the_free_molecule_eV": {"rev-vdW-DF2": -1.41, "r²SCAN+rVV10": -1.42, "optB88-vdW": -1.47, "RPBE": -0.36, "range": "1.11 eV, 95% of their mean size (0.06 eV without RPBE)", "signs": "agree"}, "reaction_energy_eV": {"rev-vdW-DF2": 0.19, "r²SCAN+rVV10": 0.02, "optB88-vdW": 0.3, "RPBE": 0.28, "range": "0.28 eV, 142% of their mean size (0.28 eV without RPBE)", "signs": "too near zero to tell"}, "rates": {"about": "By transition-state theory, at kT/h over the highest in free energy of the top and the two sides, with no tunnelling, diffusion or count of equivalent paths. Where two fragments meet, a constant is per site, and is to be multiplied by both coverages. The adsorbate's atoms vibrate harmonically on a rigid slab, with imaginary modes and those under 50 cm⁻¹ raised to that, which understates the entropy of what is loosely bound.", "°C": [200, 300, 400], "forward": {"rev-vdW-DF2_zero_point_change_to_the_top_eV": -0.02, "rev-vdW-DF2_prefactor_over_the_top_at_300_°C_per_s": "1.5e+12", "log10_rate_constant_per_s": {"rev-vdW-DF2": [10.7, 11.0, 11.2], "r²SCAN+rVV10": [10.0, 10.4, 10.7], "optB88-vdW": [9.5, 10.1, 10.6], "RPBE": [9.7, 10.3, 10.7], "range": [1.2, 0.9, 0.6], "range_without_RPBE": [1.2, 0.9, 0.6]}}, "backward": {"rev-vdW-DF2_zero_point_change_to_the_top_eV": -0.01, "rev-vdW-DF2_prefactor_over_the_top_at_300_°C_per_s": "3.7e+12", "log10_rate_constant_per_s": {"rev-vdW-DF2": [13.0, 12.9, 12.9], "r²SCAN+rVV10": [10.5, 10.8, 11.1], "optB88-vdW": [13.0, 13.1, 13.1], "RPBE": [13.0, 13.1, 13.1], "range": [2.5, 2.3, 2.0], "range_without_RPBE": [2.5, 2.3, 2.0]}}, "from_the_gas": {"about": "Of an ideal gas that is trapped at every collision, and then either leaves or takes this step, on 15 sites a nm².", "collisions_per_site_and_s_at_10_Pa": [5500.0, 5000.0, 4600.0], "log10_chance_per_collision": {"rev-vdW-DF2": [0.0, 0.0, 0.0], "r²SCAN+rVV10": [0.0, 0.0, 0.0], "optB88-vdW": [0.0, 0.0, 0.0], "RPBE": [-2.3, -2.6, -2.8], "range": [2.3, 2.6, 2.8], "range_without_RPBE": [0.0, 0.0, 0.0]}}}, "in_rev-vdW-DF2": {"apart": {"Al(C2H5)2I*": "Al to 2 Al; I to 1 Al", "Al(C2H5)2*": "Al to 4 Al and 1 Cu; C to 1 Al", "I*": "I to 2 Al"}, "along_the_path": {"before": {"eV_against_the_top_on_the_structures_mesh": -0.03, "parting_Al1–I16_Å": 2.85, "bonded": "Al to 2 Al; C to 1 Al; I to 1 Al"}, "top": {"eV_against_the_top_on_the_structures_mesh": 0.0, "parting_Al1–I16_Å": 3.34, "bonded": "Al to 3 Al; C to 1 Al; I to 1 Al"}, "after": {"eV_against_the_top_on_the_structures_mesh": -0.01, "parting_Al1–I16_Å": 4.0, "bonded": "Al to 3 Al; C to 1 Al; I to 1 Al"}}, "at_the_top": {"bonds_to_the_slab_Å": {"Al1–Al(s)": [2.58, 2.67, 2.95], "C2–Al(s)": [2.3], "I16–Al(s)": [2.7]}, "own_bonds_Å": {"Al1–C2": 2.12, "C2–C5": 1.54, "Al1–C9": 1.98, "C9–C12": 1.54}, "bader_charge_e": "not given, as its basins were doubtful", "work_function_eV": {"clean": 4.06, "with_it": 4.17}, "largest_move_of_a_slab_atom_Å": 0.37, "wavenumbers_cm-1": "32i 31 37 51 58 78 88 96 107 119 146 166 212 242 250 288 417 467 577 596 863 895 928 933 974 982 1154 1160 1188 1211 1359 1360 1364 1390 1430 1438 1443 1450 2820 2863 2909 2913 2915 2950 2967 2968 2979 3004", "structure_Å": "Al1 0.00 0.00 2.22; C2 0.26 2.08 2.53; H3 0.85 2.88 2.04; H4 1.00 1.75 3.29; C5 -0.97 2.70 3.22; H6 -0.68 3.50 3.91; H7 -1.55 1.96 3.79; H8 -1.66 3.14 2.48; C9 -0.83 -0.81 3.83; H10 -0.28 -0.45 4.72; H11 -1.86 -0.44 3.94; C12 -0.82 -2.34 3.77; H13 0.21 -2.74 3.67; H14 -1.39 -2.72 2.90; H15 -1.26 -2.80 4.67; I16 3.24 -0.43 2.93; Al(s) -1.91 -0.09 -0.02; Al(s) 0.01 1.82 0.26; Al(s) 0.90 -1.26 0.16; Al(s) 3.90 -0.26 0.32"}}, "notes": ["No barrier was sought between the gas and its adsorbed state.", "In optB88-vdW, RPBE the top lies below the reactants or the products, so the barrier is only the rise to the higher of those."], "run_times": ["a search for a fragment's poses with the learned potential PET-MAD (104 atoms): 947 s on 16 vCPUs (AMD EPYC).", "a search for a step's saddles with the learned potential PET-MAD (104 atoms): 986 s on 16 vCPUs (AMD EPYC).", "rev-vdW-DF2 search for a saddle and its ends in our DFT code, with the learned potential PET-MAD choosing the steps, 2 runs (104 atoms): 615 to 1,330 s each on 16 vCPUs (AMD EPYC).", "rev-vdW-DF2 relaxation of a slab in our DFT code (88 atoms): 45 s on 16 vCPUs (AMD EPYC).", "rev-vdW-DF2 single point on a slab in our DFT code, with a search for lower electronic states, 3 runs (88 to 104 atoms): 40 to 572 s each on 16 vCPUs (AMD EPYC, Intel Xeon).", "r²SCAN+rVV10 single point on a slab in our DFT code, with a search for lower electronic states, 2 runs (88 to 104 atoms): 124 to 178 s each on 16 vCPUs (AMD EPYC).", "optB88-vdW single point on a slab in our DFT code, with a search for lower electronic states, 2 runs (88 to 104 atoms): 51 to 56 s each on 16 vCPUs (AMD EPYC).", "RPBE single point on a slab in our DFT code, with a search for lower electronic states, 2 runs (88 to 104 atoms): 32 to 40 s each on 16 vCPUs (AMD EPYC).", "searches for saddles and their ends with a learned potential, and not DFT (104 atoms): 18 s on one shared H100.", "rev-vdW-DF2 force constants of an adsorbate by finite differences in our DFT code, 3 runs (104 atoms): 791 to 969 s each on 16 vCPUs (AMD EPYC)."]}